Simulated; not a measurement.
{"formula": "Ti3NiAl2O", "space_group": "Fd-3m", "property": "Bader charges", "method": {"name": "r²SCAN, with Bader's analysis of the density", "program": "our DFT code", "known_error": "In our tests on over 100 crystals, our DFT code's and VASP's mean charges of an element differed by 0.01 e in the median, and by about 0.3 e at most, in perchlorates, where our DFT code's match a calculation with all the electrons."}, "notes": ["A Bader charge is not an oxidation state: in a salt it's usually smaller, and in an alloy it also counts how the atoms share the space.", "Our own script averages the atoms' charges, and gives any maximum of the density on a bond between two like atoms of a non-metal or metalloid to those atoms.", "Electrons between the atoms, as in an electride, count as an atom's unless the density has a maximum there."], "structure": {"origin_choice": 2, "cell": {"a": 11.32}, "sites": [["Ti", "48f", 0.4395, 0.125, 0.125], ["Ni", "16c", 0, 0, 0], ["Al", "32e", 0.2076, 0.2076, 0.2076], ["O", "16d", 0.5, 0.5, 0.5]], "relaxed_in": "r²SCAN", "starting_structure": "a measured one from the Crystallography Open Database"}, "values": {"mean_charges_e": {"Ti": 1.17, "Ni": -3.16, "Al": 0.57, "O": -1.49}, "mean_basin_volumes_Å3": {"Ti": 11.2, "Ni": 23.8, "Al": 11.6, "O": 10.0}}, "ground_state": {"method": "r²SCAN", "program": "our DFT code", "energy_above_hull_meV_per_atom": 0, "magnetic_order": "none"}, "run_times": {"this_property": ["Our DFT code, r²SCAN single point with Bader charges (28 atoms, 6×6×6 k-mesh): 95 s on 4 vCPUs (Intel Xeon)."]}}